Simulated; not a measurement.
{"series": "Selective deposition: a molecule's loss from a layer of hexyne [3-hexyne] on each surface, by H₂ [hydrogen]", "what_changes": "the surface", "about": "These values are gathered from the members' own records, and the series may have further members that aren't given here. A pair of members is compared in the methods that have both. The methods disagree on it if two put it in opposite orders, each by more than any stated margin, and it's otherwise too close to tell if one is within that margin. Signs are counted likewise. A percentage is null where the mean size is within the margin. Agreement between methods doesn't show that they're right.", "quantities": [{"quantity": "the energy of the fastest reaction's top, from the reactants, in eV", "methods_and_checks": ["Each member is the first loss from one small, full layer, of a molecule from its better-held half (or of the nearest pairs, for a disulfide). A molecule's going back as it came is left out of the losses by heat. Which sorts were searched depends on what lies near those molecules, such as a proton of the face's, so a difference between members may be their packings' doing. A lower path, or another reaction altogether, may exist. Plane-wave PAW DFT on slabs in the DFT code. Learned potentials proposed the structures, r²SCAN+rVV10 converged them, and any other method is a single point on those. Energies have no zero-point terms. The fastest of the searched reactions is taken for each member, by transition-state theory at 250 °C and 10 Pa, so its sort can change along the series. No rate can exceed the gas's collisions with a site. A star marks what is bound to the surface, and an amorphous face is one small patch, whose sites may not be typical. A product can fall back until its by-product leaves, or until a further step uses it up, which is assumed to take a second. An H atom that splits off an arriving molecule on a metal is assumed not to return. This method's transition states missed our check against measurements: r²SCAN+rVV10 put 18 of 19, mostly of small molecules on silicon and metals, lower against the gas than experiments do, and was off by 0.38 eV on average (76% of their mean size, or 3.7 decades in a rate at 250 °C), and rev-vdW-DF2 by 0.30 eV (59%). A second check judged r²SCAN+rVV10's mean errors by pass marks that we fixed beforehand. Its measurements are mostly of small molecules, and its desorptions mostly of weakly bound ones, near 200 K. The 55 free-energy barriers to desorption from metals were 22% off, mostly too high, which passes, but is no better than guessing one value for all (rev-vdW-DF2 was 30% off, mostly too low, and misses). Without Au and Ag r²SCAN+rVV10's error is 32%, which would miss. The 31 on bare oxides and graphite were 18% off, which passes (rev-vdW-DF2 was 29% off, and misses). The 20 prefactors of desorption were 1.5 decades off, mostly too high, which only just passes, but is no better than guessing one value for all. The 16 free-energy barriers to a first reaction on metals were 26% off, mostly too low, which misses (rev-vdW-DF2 was 26% off, mostly too low, and misses). The 14 free-energy barriers to a layer's decomposition on metals were 51% off, mostly too high, which misses, and is no better than guessing one value for all (rev-vdW-DF2 was 50% off, and misses). The worst was four times too high, in a perfect layer that left its fragments no free site, and 3 more layers gave no value. The 10 chances that a precursor reacts at a collision were 4.2 decades off, too high in 8, which misses, and is no better than guessing one value for all (rev-vdW-DF2 was 4.0 decades off, too high in 8, and misses). About half of those references are our estimates from the dose that saturates a face, whereas the calculation is for its best site. The 12 chances that H₂ or CH₄ reacts at a collision with a metal were 1.6 decades off, too high in 12, which passes (rev-vdW-DF2 was 1.0 decades off, too high in 10, and passes). The 43 full layers' densities were 27% off, which misses. On metals the outcome was right for 42 of 43 molecules that react on heating, and 18 of 27 that leave whole, which misses. Another 5 of its slowest cases hadn't ended. No rate was checked for a precursor of Mo, Ru or Hf, on a native oxide, or for any precursor on a layer. These are calculated steps on ideal slabs, and no forecast of whether or where a film grows, even where the methods agree. A rule that we built on such steps called 22 of 50 published cases of selective deposition rightly (44%), where always saying “no selectivity” gets 25."], "members": [{"member": "Cu₂O(100) with 5.6 bridging OH per nm² (a model of copper's native oxide)", "note": "C₆H₁₁O* + H₂ → C₆H₁₂O + H*. Its top has no imaginary vibration among the atoms that were moved, so it's very flat, or needs more of the face to move. Where a top has no imaginary vibration, its softest one is taken as the reaction's. The C₆H₁₂O that leaves is the enol. The ketone wasn't searched, and may leave sooner.", "r²SCAN+rVV10": 0.96, "rev-vdW-DF2": 0.96, "optB88-vdW": 1.0, "HSE06-D3(BJ)": 1.01}, {"member": "TiN(111), with a full layer of O in the places of the next N, and H on one O in three", "note": "C₆H₁₁* + H₂ → C₆H₁₂ + H*. Another proposed path, which might be lower, came to nothing in DFT. Its cell is the wider one. The layer is crowded, in that its weakest molecule gains up to 0.3 eV less than a lone one in r²SCAN+rVV10. Any one molecule's loss can relieve that, so a fast loss may only thin the layer. The C₆H₁₂O that leaves is the enol. The ketone wasn't searched, and may leave sooner. Our oxidised TiN ends in a closed, ordered layer, in which each O is bonded to three Ti, with no terminal OH or open Ti. In r²SCAN+rVV10 at 250 °C, eight inhibitors reacted 3 to 26 decades more slowly on it than on our amorphous TiO₂, so a real, disordered oxide on TiN may be far more reactive.", "r²SCAN+rVV10": 1.31, "rev-vdW-DF2": 1.43, "optB88-vdW": 1.4}, {"member": "amorphous HfO₂ with 6.7 OH per nm²", "note": "C₆H₁₁O* + H₂ → C₆H₁₂O + H*. Another proposed path, which might be lower, came to nothing in DFT. In r²SCAN+rVV10 its products lie 0.76 eV above that top, which can matter more to its rate. The C₆H₁₂O that leaves is the enol. The ketone wasn't searched, and may leave sooner.", "r²SCAN+rVV10": 1.52, "rev-vdW-DF2": 1.42, "optB88-vdW": 1.48, "HSE06-D3(BJ)": 1.5, "ωB97M-V": 1.72}, {"member": "amorphous MoO₃ with 4.1 OH per nm² (a model of molybdenum's native oxide)", "note": "C₆H₁₁* + H₂ → C₆H₁₂ + H*. D3's coefficients for Mo switch near these structures, by a step of about 0.17 eV for each such atom, so HSE06-D3(BJ)'s values are less sure. The layer is crowded, in that its weakest molecule gains 0.3 eV less than a lone one in r²SCAN+rVV10. Any one molecule's loss can relieve that, so a fast loss may only thin the layer. The C₆H₁₂O that leaves is the enol. The ketone wasn't searched, and may leave sooner.", "r²SCAN+rVV10": 1.64, "rev-vdW-DF2": 1.65, "optB88-vdW": 1.57, "HSE06-D3(BJ)": 1.63}, {"member": "amorphous Ta₂O₅ with 4.7 OH per nm²", "note": "C₆H₁₁O* + H₂ → C₆H₁₂O + H*. In r²SCAN+rVV10 its products lie 0.36 eV above that top, which can matter more to its rate. The C₆H₁₂O that leaves is the enol. The ketone wasn't searched, and may leave sooner.", "r²SCAN+rVV10": 1.76, "rev-vdW-DF2": 1.88, "optB88-vdW": 1.89, "HSE06-D3(BJ)": 1.82, "ωB97M-V": 1.84}, {"member": "amorphous TiO₂ with 4.1 OH per nm²", "note": "C₆H₁₁O* + H₂ → C₆H₁₂O + H*. In r²SCAN+rVV10 its products lie 0.65 eV above that top, which can matter more to its rate. The layer is crowded, in that its weakest molecule gains 0.5 eV less than a lone one in r²SCAN+rVV10. Any one molecule's loss can relieve that, so a fast loss may only thin the layer. The C₆H₁₂O that leaves is the enol. The ketone wasn't searched, and may leave sooner.", "r²SCAN+rVV10": 1.45, "rev-vdW-DF2": 1.51, "optB88-vdW": 1.54, "HSE06-D3(BJ)": 1.47, "ωB97M-V": 1.51}, {"member": "amorphous WO₃ with 4.1 OH per nm² (a model of tungsten's native oxide)", "note": "C₆H₁₁O* + H₂ → C₆H₁₂O + H*. D3's coefficients for W switch near these structures, by a step of about 0.13 eV for each such atom, so HSE06-D3(BJ)'s values are less sure. The layer is crowded, in that its weakest molecule gains 0.4 eV less than a lone one in r²SCAN+rVV10. Any one molecule's loss can relieve that, so a fast loss may only thin the layer. The C₆H₁₂O that leaves is the enol. The ketone wasn't searched, and may leave sooner.", "r²SCAN+rVV10": 2.26, "rev-vdW-DF2": 2.22, "optB88-vdW": 2.28, "HSE06-D3(BJ)": 2.21}, {"member": "bare C54-TiSi₂(001)", "note": "C₆H₉* + H₂ → hexyne + H*. Bonds other than its own changed too, and the energies include that. In r²SCAN+rVV10 its products lie 1.27 eV above that top, which can matter more to its rate. ", "r²SCAN+rVV10": 0.48, "rev-vdW-DF2": 0.5, "optB88-vdW": 0.56}, {"member": "bare Pt(111)", "note": "C₆H₉* + H₂ → hexyne + H*. In r²SCAN+rVV10 its products lie 1.10 eV above that top, which can matter more to its rate. Its cell is the wider one. The layer is crowded, in that its weakest molecule gains 1.6 eV less than a lone one in r²SCAN+rVV10. Any one molecule's loss can relieve that, so a fast loss may only thin the layer.", "r²SCAN+rVV10": 0.49, "rev-vdW-DF2": 0.61, "optB88-vdW": 0.76}, {"member": "bare W(110)", "note": "C₆H₉* + H₂ → hexyne + H*. A stretch of its way has no located saddle, and a higher one may lie there. Its saddle is very loose, or another motion's. Its cell is the wider one. The layer is crowded, in that its weakest molecule gains 1.1 eV less than a lone one in r²SCAN+rVV10. Any one molecule's loss can relieve that, so a fast loss may only thin the layer.", "rev-vdW-DF2": 0.49, "optB88-vdW": 0.47}, {"member": "hydroxylated monoclinic ZrO₂(-111), with 4.5 bridging OH per nm²", "note": "C₆H₁₁O* + H₂ → C₆H₁₂O + H*. A stretch of its way has no located saddle, and a higher one may lie there. In r²SCAN+rVV10 its products lie 0.91 eV above that top, which can matter more to its rate. The C₆H₁₂O that leaves is the enol. The ketone wasn't searched, and may leave sooner.", "r²SCAN+rVV10": 1.25, "rev-vdW-DF2": 1.23, "optB88-vdW": 1.24, "HSE06-D3(BJ)": 1.18, "ωB97M-V": 1.38}]}, {"quantity": "the fastest reaction's barrier from the bound molecule, in eV", "methods_and_checks": ["Each member is the first loss from one small, full layer, of a molecule from its better-held half (or of the nearest pairs, for a disulfide). A molecule's going back as it came is left out of the losses by heat. Which sorts were searched depends on what lies near those molecules, such as a proton of the face's, so a difference between members may be their packings' doing. A lower path, or another reaction altogether, may exist. Plane-wave PAW DFT on slabs in the DFT code. Learned potentials proposed the structures, r²SCAN+rVV10 converged them, and any other method is a single point on those. Energies have no zero-point terms. The fastest of the searched reactions is taken for each member, by transition-state theory at 250 °C and 10 Pa, so its sort can change along the series. No rate can exceed the gas's collisions with a site. A star marks what is bound to the surface, and an amorphous face is one small patch, whose sites may not be typical. A product can fall back until its by-product leaves, or until a further step uses it up, which is assumed to take a second. An H atom that splits off an arriving molecule on a metal is assumed not to return. This method's transition states missed our check against measurements: r²SCAN+rVV10 put 18 of 19, mostly of small molecules on silicon and metals, lower against the gas than experiments do, and was off by 0.38 eV on average (76% of their mean size, or 3.7 decades in a rate at 250 °C), and rev-vdW-DF2 by 0.30 eV (59%). A second check judged r²SCAN+rVV10's mean errors by pass marks that we fixed beforehand. Its measurements are mostly of small molecules, and its desorptions mostly of weakly bound ones, near 200 K. The 55 free-energy barriers to desorption from metals were 22% off, mostly too high, which passes, but is no better than guessing one value for all (rev-vdW-DF2 was 30% off, mostly too low, and misses). Without Au and Ag r²SCAN+rVV10's error is 32%, which would miss. The 31 on bare oxides and graphite were 18% off, which passes (rev-vdW-DF2 was 29% off, and misses). The 20 prefactors of desorption were 1.5 decades off, mostly too high, which only just passes, but is no better than guessing one value for all. The 16 free-energy barriers to a first reaction on metals were 26% off, mostly too low, which misses (rev-vdW-DF2 was 26% off, mostly too low, and misses). The 14 free-energy barriers to a layer's decomposition on metals were 51% off, mostly too high, which misses, and is no better than guessing one value for all (rev-vdW-DF2 was 50% off, and misses). The worst was four times too high, in a perfect layer that left its fragments no free site, and 3 more layers gave no value. The 10 chances that a precursor reacts at a collision were 4.2 decades off, too high in 8, which misses, and is no better than guessing one value for all (rev-vdW-DF2 was 4.0 decades off, too high in 8, and misses). About half of those references are our estimates from the dose that saturates a face, whereas the calculation is for its best site. The 12 chances that H₂ or CH₄ reacts at a collision with a metal were 1.6 decades off, too high in 12, which passes (rev-vdW-DF2 was 1.0 decades off, too high in 10, and passes). The 43 full layers' densities were 27% off, which misses. On metals the outcome was right for 42 of 43 molecules that react on heating, and 18 of 27 that leave whole, which misses. Another 5 of its slowest cases hadn't ended. No rate was checked for a precursor of Mo, Ru or Hf, on a native oxide, or for any precursor on a layer. These are calculated steps on ideal slabs, and no forecast of whether or where a film grows, even where the methods agree. A rule that we built on such steps called 22 of 50 published cases of selective deposition rightly (44%), where always saying “no selectivity” gets 25."], "members": [{"member": "Cu₂O(100) with 5.6 bridging OH per nm² (a model of copper's native oxide)", "note": "C₆H₁₁O* + H₂ → C₆H₁₂O + H*. Its top has no imaginary vibration among the atoms that were moved, so it's very flat, or needs more of the face to move. Where a top has no imaginary vibration, its softest one is taken as the reaction's. The C₆H₁₂O that leaves is the enol. The ketone wasn't searched, and may leave sooner.", "r²SCAN+rVV10": 1.01, "rev-vdW-DF2": 1.0, "optB88-vdW": 1.07, "HSE06-D3(BJ)": 1.06}, {"member": "TiN(111), with a full layer of O in the places of the next N, and H on one O in three", "note": "C₆H₁₁* + H₂ → C₆H₁₂ + H*. Another proposed path, which might be lower, came to nothing in DFT. Its cell is the wider one. The layer is crowded, in that its weakest molecule gains up to 0.3 eV less than a lone one in r²SCAN+rVV10. Any one molecule's loss can relieve that, so a fast loss may only thin the layer. The C₆H₁₂O that leaves is the enol. The ketone wasn't searched, and may leave sooner. Our oxidised TiN ends in a closed, ordered layer, in which each O is bonded to three Ti, with no terminal OH or open Ti. In r²SCAN+rVV10 at 250 °C, eight inhibitors reacted 3 to 26 decades more slowly on it than on our amorphous TiO₂, so a real, disordered oxide on TiN may be far more reactive.", "r²SCAN+rVV10": 1.38, "rev-vdW-DF2": 1.48, "optB88-vdW": 1.49}, {"member": "amorphous HfO₂ with 6.7 OH per nm²", "note": "C₆H₁₁O* + H₂ → C₆H₁₂O + H*. Another proposed path, which might be lower, came to nothing in DFT. In r²SCAN+rVV10 its products lie 0.76 eV above that top, which can matter more to its rate. The C₆H₁₂O that leaves is the enol. The ketone wasn't searched, and may leave sooner.", "r²SCAN+rVV10": 1.64, "rev-vdW-DF2": 1.5, "optB88-vdW": 1.59, "HSE06-D3(BJ)": 1.58, "ωB97M-V": 1.88}, {"member": "amorphous MoO₃ with 4.1 OH per nm² (a model of molybdenum's native oxide)", "note": "C₆H₁₁* + H₂ → C₆H₁₂ + H*. D3's coefficients for Mo switch near these structures, by a step of about 0.17 eV for each such atom, so HSE06-D3(BJ)'s values are less sure. The layer is crowded, in that its weakest molecule gains 0.3 eV less than a lone one in r²SCAN+rVV10. Any one molecule's loss can relieve that, so a fast loss may only thin the layer. The C₆H₁₂O that leaves is the enol. The ketone wasn't searched, and may leave sooner.", "r²SCAN+rVV10": 1.77, "rev-vdW-DF2": 1.75, "optB88-vdW": 1.72, "HSE06-D3(BJ)": 1.75}, {"member": "amorphous Ta₂O₅ with 4.7 OH per nm²", "note": "C₆H₁₁O* + H₂ → C₆H₁₂O + H*. In r²SCAN+rVV10 its products lie 0.36 eV above that top, which can matter more to its rate. The C₆H₁₂O that leaves is the enol. The ketone wasn't searched, and may leave sooner.", "r²SCAN+rVV10": 1.84, "rev-vdW-DF2": 1.91, "optB88-vdW": 1.97, "HSE06-D3(BJ)": 1.86, "ωB97M-V": 1.94}, {"member": "amorphous TiO₂ with 4.1 OH per nm²", "note": "C₆H₁₁O* + H₂ → C₆H₁₂O + H*. In r²SCAN+rVV10 its products lie 0.65 eV above that top, which can matter more to its rate. The layer is crowded, in that its weakest molecule gains 0.5 eV less than a lone one in r²SCAN+rVV10. Any one molecule's loss can relieve that, so a fast loss may only thin the layer. The C₆H₁₂O that leaves is the enol. The ketone wasn't searched, and may leave sooner.", "r²SCAN+rVV10": 1.51, "rev-vdW-DF2": 1.58, "optB88-vdW": 1.64, "HSE06-D3(BJ)": 1.56}, {"member": "amorphous WO₃ with 4.1 OH per nm² (a model of tungsten's native oxide)", "note": "C₆H₁₁O* + H₂ → C₆H₁₂O + H*. D3's coefficients for W switch near these structures, by a step of about 0.13 eV for each such atom, so HSE06-D3(BJ)'s values are less sure. The layer is crowded, in that its weakest molecule gains 0.4 eV less than a lone one in r²SCAN+rVV10. Any one molecule's loss can relieve that, so a fast loss may only thin the layer. The C₆H₁₂O that leaves is the enol. The ketone wasn't searched, and may leave sooner.", "r²SCAN+rVV10": 2.32, "rev-vdW-DF2": 2.26, "optB88-vdW": 2.36, "HSE06-D3(BJ)": 2.25}, {"member": "bare C54-TiSi₂(001)", "note": "C₆H₉* + H₂ → hexyne + H*. Bonds other than its own changed too, and the energies include that. In r²SCAN+rVV10 its products lie 1.27 eV above that top, which can matter more to its rate. ", "r²SCAN+rVV10": 0.6, "rev-vdW-DF2": 0.6, "optB88-vdW": 0.62}, {"member": "bare Pt(111)", "note": "C₆H₉* + H₂ → hexyne + H*. In r²SCAN+rVV10 its products lie 1.10 eV above that top, which can matter more to its rate. Its cell is the wider one. The layer is crowded, in that its weakest molecule gains 1.6 eV less than a lone one in r²SCAN+rVV10. Any one molecule's loss can relieve that, so a fast loss may only thin the layer.", "r²SCAN+rVV10": 0.55, "rev-vdW-DF2": 0.68, "optB88-vdW": 0.86}, {"member": "bare W(110)", "note": "C₆H₉* + H₂ → hexyne + H*. A stretch of its way has no located saddle, and a higher one may lie there. Its saddle is very loose, or another motion's. Its cell is the wider one. The layer is crowded, in that its weakest molecule gains 1.1 eV less than a lone one in r²SCAN+rVV10. Any one molecule's loss can relieve that, so a fast loss may only thin the layer.", "r²SCAN+rVV10": 0.9, "rev-vdW-DF2": 0.81, "optB88-vdW": 0.71}, {"member": "hydroxylated monoclinic ZrO₂(-111), with 4.5 bridging OH per nm²", "note": "C₆H₁₁O* + H₂ → C₆H₁₂O + H*. A stretch of its way has no located saddle, and a higher one may lie there. In r²SCAN+rVV10 its products lie 0.91 eV above that top, which can matter more to its rate. The C₆H₁₂O that leaves is the enol. The ketone wasn't searched, and may leave sooner.", "r²SCAN+rVV10": 1.33, "rev-vdW-DF2": 1.25, "optB88-vdW": 1.31, "HSE06-D3(BJ)": 1.25, "ωB97M-V": 1.47}]}, {"quantity": "the fastest reaction's effective free-energy barrier G at 250 °C and 10 Pa, in eV, such that its rate for a site is (kT/h) exp(−G/kT)", "methods_and_checks": ["Each member is the first loss from one small, full layer, of a molecule from its better-held half (or of the nearest pairs, for a disulfide). A molecule's going back as it came is left out of the losses by heat. Which sorts were searched depends on what lies near those molecules, such as a proton of the face's, so a difference between members may be their packings' doing. A lower path, or another reaction altogether, may exist. Plane-wave PAW DFT on slabs in the DFT code. Learned potentials proposed the structures, r²SCAN+rVV10 converged them, and any other method is a single point on those. Energies have no zero-point terms. The fastest of the searched reactions is taken for each member, by transition-state theory at 250 °C and 10 Pa, so its sort can change along the series. No rate can exceed the gas's collisions with a site. A star marks what is bound to the surface, and an amorphous face is one small patch, whose sites may not be typical. A product can fall back until its by-product leaves, or until a further step uses it up, which is assumed to take a second. An H atom that splits off an arriving molecule on a metal is assumed not to return. This method's transition states missed our check against measurements: r²SCAN+rVV10 put 18 of 19, mostly of small molecules on silicon and metals, lower against the gas than experiments do, and was off by 0.38 eV on average (76% of their mean size, or 3.7 decades in a rate at 250 °C), and rev-vdW-DF2 by 0.30 eV (59%). A second check judged r²SCAN+rVV10's mean errors by pass marks that we fixed beforehand. Its measurements are mostly of small molecules, and its desorptions mostly of weakly bound ones, near 200 K. The 55 free-energy barriers to desorption from metals were 22% off, mostly too high, which passes, but is no better than guessing one value for all (rev-vdW-DF2 was 30% off, mostly too low, and misses). Without Au and Ag r²SCAN+rVV10's error is 32%, which would miss. The 31 on bare oxides and graphite were 18% off, which passes (rev-vdW-DF2 was 29% off, and misses). The 20 prefactors of desorption were 1.5 decades off, mostly too high, which only just passes, but is no better than guessing one value for all. The 16 free-energy barriers to a first reaction on metals were 26% off, mostly too low, which misses (rev-vdW-DF2 was 26% off, mostly too low, and misses). The 14 free-energy barriers to a layer's decomposition on metals were 51% off, mostly too high, which misses, and is no better than guessing one value for all (rev-vdW-DF2 was 50% off, and misses). The worst was four times too high, in a perfect layer that left its fragments no free site, and 3 more layers gave no value. The 10 chances that a precursor reacts at a collision were 4.2 decades off, too high in 8, which misses, and is no better than guessing one value for all (rev-vdW-DF2 was 4.0 decades off, too high in 8, and misses). About half of those references are our estimates from the dose that saturates a face, whereas the calculation is for its best site. The 12 chances that H₂ or CH₄ reacts at a collision with a metal were 1.6 decades off, too high in 12, which passes (rev-vdW-DF2 was 1.0 decades off, too high in 10, and passes). The 43 full layers' densities were 27% off, which misses. On metals the outcome was right for 42 of 43 molecules that react on heating, and 18 of 27 that leave whole, which misses. Another 5 of its slowest cases hadn't ended. No rate was checked for a precursor of Mo, Ru or Hf, on a native oxide, or for any precursor on a layer. These are calculated steps on ideal slabs, and no forecast of whether or where a film grows, even where the methods agree. A rule that we built on such steps called 22 of 50 published cases of selective deposition rightly (44%), where always saying “no selectivity” gets 25."], "members": [{"member": "Cu₂O(100) with 5.6 bridging OH per nm² (a model of copper's native oxide)", "note": "C₆H₁₁O* + H₂ → C₆H₁₂O + H*. Its top has no imaginary vibration among the atoms that were moved, so it's very flat, or needs more of the face to move. Where a top has no imaginary vibration, its softest one is taken as the reaction's. In r²SCAN+rVV10 that rate is 10^-7.7 s⁻¹. The C₆H₁₂O that leaves is the enol. The ketone wasn't searched, and may leave sooner.", "r²SCAN+rVV10": 2.15, "rev-vdW-DF2": 2.15, "optB88-vdW": 2.19, "HSE06-D3(BJ)": 2.2}, {"member": "TiN(111), with a full layer of O in the places of the next N, and H on one O in three", "note": "C₆H₁₁* + H₂ → C₆H₁₂ + H*. Another proposed path, which might be lower, came to nothing in DFT. In r²SCAN+rVV10 that rate is 10^-6.8 s⁻¹. Its cell is the wider one. The layer is crowded, in that its weakest molecule gains up to 0.3 eV less than a lone one in r²SCAN+rVV10. Any one molecule's loss can relieve that, so a fast loss may only thin the layer. The C₆H₁₂O that leaves is the enol. The ketone wasn't searched, and may leave sooner. Our oxidised TiN ends in a closed, ordered layer, in which each O is bonded to three Ti, with no terminal OH or open Ti. In r²SCAN+rVV10 at 250 °C, eight inhibitors reacted 3 to 26 decades more slowly on it than on our amorphous TiO₂, so a real, disordered oxide on TiN may be far more reactive.", "rev-vdW-DF2": 2.18, "optB88-vdW": 2.15}, {"member": "amorphous HfO₂ with 6.7 OH per nm²", "note": "C₆H₁₁O* + H₂ → C₆H₁₂O + H*. Another proposed path, which might be lower, came to nothing in DFT. In r²SCAN+rVV10 its products lie 0.76 eV above that top, which can matter more to its rate. In r²SCAN+rVV10 that rate is 10^-14.4 s⁻¹. The C₆H₁₂O that leaves is the enol. The ketone wasn't searched, and may leave sooner.", "r²SCAN+rVV10": 2.85, "rev-vdW-DF2": 2.72, "optB88-vdW": 3.04, "HSE06-D3(BJ)": 2.84, "ωB97M-V": 2.82}, {"member": "amorphous MoO₃ with 4.1 OH per nm² (a model of molybdenum's native oxide)", "note": "C₆H₁₁* + H₂ → C₆H₁₂ + H*. In r²SCAN+rVV10 that rate is 10^-12.8 s⁻¹. D3's coefficients for Mo switch near these structures, by a step of about 0.17 eV for each such atom, so HSE06-D3(BJ)'s values are less sure. The layer is crowded, in that its weakest molecule gains 0.3 eV less than a lone one in r²SCAN+rVV10. Any one molecule's loss can relieve that, so a fast loss may only thin the layer. The C₆H₁₂O that leaves is the enol. The ketone wasn't searched, and may leave sooner.", "r²SCAN+rVV10": 2.68, "rev-vdW-DF2": 2.7, "optB88-vdW": 2.61, "HSE06-D3(BJ)": 2.68}, {"member": "amorphous Ta₂O₅ with 4.7 OH per nm²", "note": "C₆H₁₁O* + H₂ → C₆H₁₂O + H*. In r²SCAN+rVV10 its products lie 0.36 eV above that top, which can matter more to its rate. In r²SCAN+rVV10 that rate is 10^-15.5 s⁻¹. The C₆H₁₂O that leaves is the enol. The ketone wasn't searched, and may leave sooner.", "r²SCAN+rVV10": 2.97, "rev-vdW-DF2": 3.08, "optB88-vdW": 3.09, "HSE06-D3(BJ)": 3.03, "ωB97M-V": 3.04}, {"member": "amorphous TiO₂ with 4.1 OH per nm²", "note": "C₆H₁₁O* + H₂ → C₆H₁₂O + H*. In r²SCAN+rVV10 its products lie 0.65 eV above that top, which can matter more to its rate. In r²SCAN+rVV10 that rate is 10^-13.1 s⁻¹. The layer is crowded, in that its weakest molecule gains 0.5 eV less than a lone one in r²SCAN+rVV10. Any one molecule's loss can relieve that, so a fast loss may only thin the layer. The C₆H₁₂O that leaves is the enol. The ketone wasn't searched, and may leave sooner.", "r²SCAN+rVV10": 2.72, "rev-vdW-DF2": 2.7, "optB88-vdW": 2.99, "HSE06-D3(BJ)": 2.7}, {"member": "amorphous WO₃ with 4.1 OH per nm² (a model of tungsten's native oxide)", "note": "C₆H₁₁O* + H₂ → C₆H₁₂O + H*. In r²SCAN+rVV10 that rate is 10^-19.6 s⁻¹. D3's coefficients for W switch near these structures, by a step of about 0.13 eV for each such atom, so HSE06-D3(BJ)'s values are less sure. The layer is crowded, in that its weakest molecule gains 0.4 eV less than a lone one in r²SCAN+rVV10. Any one molecule's loss can relieve that, so a fast loss may only thin the layer. The C₆H₁₂O that leaves is the enol. The ketone wasn't searched, and may leave sooner.", "r²SCAN+rVV10": 3.39, "rev-vdW-DF2": 3.35, "optB88-vdW": 3.41, "HSE06-D3(BJ)": 3.35}, {"member": "bare C54-TiSi₂(001)", "note": "C₆H₉* + H₂ → hexyne + H*. Bonds other than its own changed too, and the energies include that. In r²SCAN+rVV10 its products lie 1.27 eV above that top, which can matter more to its rate. In r²SCAN+rVV10 that rate is 10^-8.5 s⁻¹. ", "r²SCAN+rVV10": 2.24, "rev-vdW-DF2": 2.19, "optB88-vdW": 2.29}, {"member": "bare Pt(111)", "note": "C₆H₉* + H₂ → hexyne + H*. In r²SCAN+rVV10 its products lie 1.10 eV above that top, which can matter more to its rate. In r²SCAN+rVV10 that rate is 10^-5.4 s⁻¹. Its cell is the wider one. The layer is crowded, in that its weakest molecule gains 1.6 eV less than a lone one in r²SCAN+rVV10. Any one molecule's loss can relieve that, so a fast loss may only thin the layer.", "r²SCAN+rVV10": 1.92, "rev-vdW-DF2": 1.7, "optB88-vdW": 1.84}, {"member": "bare W(110)", "note": "C₆H₉* + H₂ → hexyne + H*. A stretch of its way has no located saddle, and a higher one may lie there. Its saddle is very loose, or another motion's. In r²SCAN+rVV10 that rate is 10^-21.5 s⁻¹. Its cell is the wider one. The layer is crowded, in that its weakest molecule gains 1.1 eV less than a lone one in r²SCAN+rVV10. Any one molecule's loss can relieve that, so a fast loss may only thin the layer.", "rev-vdW-DF2": 3.16, "optB88-vdW": 3.07}, {"member": "hydroxylated monoclinic ZrO₂(-111), with 4.5 bridging OH per nm²", "note": "C₆H₁₁O* + H₂ → C₆H₁₂O + H*. A stretch of its way has no located saddle, and a higher one may lie there. In r²SCAN+rVV10 its products lie 0.91 eV above that top, which can matter more to its rate. In r²SCAN+rVV10 that rate is 10^-12.5 s⁻¹. The C₆H₁₂O that leaves is the enol. The ketone wasn't searched, and may leave sooner.", "r²SCAN+rVV10": 2.65, "rev-vdW-DF2": 2.45, "optB88-vdW": 2.75, "HSE06-D3(BJ)": 2.51, "ωB97M-V": 2.75}]}]}